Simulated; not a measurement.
{"formula": "Ba2MnTiO6", "space_group": "R-3m", "property": "lattice thermal conductivity", "of": {"temperature_K": 600}, "method": {"name": "the phonons' Boltzmann equation with three-phonon, four-phonon and isotope scattering but none by spins, and wave-like tunnelling between branches, on forces from r²SCAN+U", "program": "The DFT code, phono3py 4.13 and FourPhonon 1.3, with our own scripts for the force constants", "known_error": "In our test of r²SCAN near 300 K on 7 crystals with such strongly damped phonons, it was typically a factor of 1.4 from the measured value, and mostly too low. None of those was a metal or a magnet, or held hydrogen."}, "notes": ["The crystal is taken as perfectly ordered, and any mixing of its elements on one kind of site, as in a solid solution, would usually lower the conductivity, and greatly if their masses differ widely.", "The conductivity is a mean over directions, for the perfect lattice as it is at 0 K, whether or not that survives to this temperature.", "The force constants were fitted to the forces in 36 randomly displaced supercells, with Born charges found by perturbation theory with PBEsol+U, on the crystal as relaxed in that, with a U of 3.9 eV on Mn.", "The strongest bonds set the cubic forces' share, which says little of a loosely held atom.", "The carriers' medians are weighted by the heat that each mode carries, and that of the free path needn't be the product of the other two. These medians follow whichever modes still carry the heat, so more scattering can raise them.", "Branches are counted from the lowest at each wavevector.", "The phonons' mesh has 441 wavevectors, and a listed mode's share of the heat is that of all its equivalent wavevectors together. The modes nearest Γ also stand for the longer waves that the mesh misses, so their shares, and those of the lowest frequencies, depend on the mesh.", "Tunnelling between branches is in the conductivity, and is left out of the shares of the heat and of the medians.", "An element's sites are numbered in the order in which the structure lists them.", "The heat capacity and the diffusivity too are the vibrations' alone.", "Wavevectors q are in the reciprocal axes of the conventional cell.", "The remaining notes are on the crystal's structure and ground state.", "In our tests on oxides, the gap in r²SCAN with a U missed measured ones by 0.5 eV on average, and was about as often too wide as too narrow.", "r²SCAN+U can choose the wrong magnetic order, or give one to a crystal that really has none."], "caution": "Some of these results are doubtful; see the notes after them.", "values": {"conductivity_W_per_m_K": 3.0, "conductivity_by_axis_W_per_m_K": {"a": 2.9, "b": 2.9, "c": 3.4}, "isotopically_pure_conductivity_W_per_m_K": 3.0, "conductivity_in_100_nm_grains_W_per_m_K": 2.5, "conductivity_by_axis_within_one_100_nm_grain_W_per_m_K": {"a": 2.4, "b": 2.4, "c": 2.8}, "frequency_below_which_heat_is_carried_in_100_nm_grains_cm-1": {"50%": 68, "90%": 314}, "percent_of_heat_by_the_lowest_three_branches_in_100_nm_grains": 58, "lattice_thermal_diffusivity_mm2_per_s": 1.0, "isochoric_heat_capacity_MJ_per_m3_K": 2.98, "heat_carriers": {"median_free_path_nm": 21, "median_speed_km_per_s": 3.1, "median_lifetime_ps": 6.5, "percent_of_heat_capacity_that_carries_half_the_heat": 0.47}, "frequency_below_which_heat_is_carried_cm-1": {"50%": 63, "90%": 278}, "percent_of_heat_by_frequency_cm-1": {"0 to 50": 32, "50 to 100": 40, "100 to 150": 6, "150 to 200": 5, "200 to 250": 5, "250 to 300": 3, "300 to 350": 4, "350 to 400": 2, "over 400": 3}, "percent_of_heat_by_branch": {"1": 19, "2": 24, "3": 23, "4": 2, "5": 2, "6": 1, "7 to 60": 28}, "modes_that_carry_the_most_heat": [{"branch": 3, "at": "q = (1/7, 0, 0)", "equivalent_wavevectors": 6, "frequency_cm-1": 60, "speed_km_per_s": 5.6, "lifetime_ps": 8.9, "percent_of_heat": 5.8}, {"branch": 3, "at": "q = (0, 0, 1/3)", "equivalent_wavevectors": 2, "frequency_cm-1": 28, "speed_km_per_s": 6.8, "lifetime_ps": 43, "percent_of_heat": 4.4}, {"branch": 3, "at": "q = (1/7, 0, 1/3)", "equivalent_wavevectors": 6, "frequency_cm-1": 63, "speed_km_per_s": 5.4, "lifetime_ps": 8.5, "percent_of_heat": 4.3}, {"branch": 2, "at": "q = (0, 1/7, 1/3)", "equivalent_wavevectors": 6, "frequency_cm-1": 38, "speed_km_per_s": 3.6, "lifetime_ps": 17, "percent_of_heat": 3.9}, {"branch": 3, "at": "q = (0, 1/7, 1/3)", "equivalent_wavevectors": 6, "frequency_cm-1": 63, "speed_km_per_s": 5.5, "lifetime_ps": 7.2, "percent_of_heat": 3.8}, {"branch": 2, "at": "q = (1/7, 0, 0)", "equivalent_wavevectors": 6, "frequency_cm-1": 35, "speed_km_per_s": 3.4, "lifetime_ps": 14, "percent_of_heat": 3.4}, {"branch": 2, "at": "q = (1/7, 0, 1/3)", "equivalent_wavevectors": 6, "frequency_cm-1": 37, "speed_km_per_s": 3.6, "lifetime_ps": 14, "percent_of_heat": 3.2}, {"branch": 1, "at": "q = (0, 1/7, 1/3)", "equivalent_wavevectors": 6, "frequency_cm-1": 37, "speed_km_per_s": 3.4, "lifetime_ps": 14, "percent_of_heat": 2.8}], "heat_capacity_weighted_anharmonic_linewidth_percent_of_frequency": 4.5, "cubic_forces_at_classical_thermal_displacements_percent_of_harmonic": 20, "four_phonon_percent_of_heat_carrying_phonons_scattering": 10, "tunnelling_percent_of_conductivity": 24}, "structure": {"cell": {"a": 5.694, "c": 27.866}, "sites": [["Ba", "6c", 0, 0, 0.1296], ["Ba", "6c", 0, 0, 0.2849], ["Mn", "3a", 0, 0, 0], ["Mn", "3b", 0, 0, 0.5], ["Ti", "6c", 0, 0, 0.4069], ["O", "18h", 0.1484, 0.8516, 0.4566], ["O", "18h", 0.1629, 0.8371, 0.039]], "relaxed_in": "r²SCAN+U (U = 1.7 eV on Mn and 1.4 eV on Ti)", "starting_structure": "a calculated one from the Materials Project"}, "ground_state": {"method": "r²SCAN+U", "program": "dft", "energy_above_hull_meV_per_atom": 26, "magnetic_order": "antiferromagnetic"}, "notes_on_the_results": {"notes": ["The forces are those of the antiferromagnetic state that was calculated, at 0 K. Its spins then have less symmetry than the crystal, so the fit averages the force constants over their domains, and misses the harmonic forces by 0.4%. Heat that the spins carry is left out, and so is their scattering of phonons. That scattering would lower the lattice's part, above all where the spins are disordered. In our test at 300 K, MnF₂, MnO and MnTe, and NiO and Fe₂O₃ with a U, came out at 0.7 to 1.4 times their measured conductivities, but Cr₂O₃ at 3.4 times.", "The conductivity would be 9% higher without four-phonon scattering, and unchanged in the relaxation-time approximation.", "Our own correction for the longest sound waves, which phono3py's mesh samples poorly, gives 10% of the conductivity.", "The grains' walls are taken to scatter every phonon. The conductivity in grains includes 0.72 W/(m K) of tunnelling, which was calculated again with the walls' scattering added to the modes' widths. The values by axis within one grain include tunnelling.", "Tunnelling isn't calculated again for the mean values without four-phonon scattering and with one isotope of each element, but is held at 0.72 W/(m K).", "By the fitted force constants, the lowest optical mode at Γ is 91 cm⁻¹, moving the atoms mostly perpendicular to c, with 80% of its kinetic energy on Ba (59% on Ba2 and 20% on Ba1) and 12% on O (11% on O2); and the lowest mode of the waves that double the cell, at q = (0, 0, 3/2), is 52 cm⁻¹, moving the atoms mostly perpendicular to c, with 58% of its kinetic energy on Ba (51% on Ba2), 19% on O (15% on O2), 12% on Ti and 11% on Mn (11% on Mn1). A mode can be low because its atoms are heavy, so these shares needn't show which atom is held most loosely.", "At 600 K its phonons are strongly damped. Heat then also shifts their frequencies, which is left out, and can change the value by a third or more.", "A separate calculation of its harmonic spectrum, by frozen waves, found no imaginary mode at its own wavevectors.", "The remaining notes are on the crystal's structure and ground state.", "The crystal lies 26 meV per atom above another structure of this formula, one from our own calculations in space group R3m."]}, "run_times": {"this_property": ["Drawing of randomly displaced supercells: 2 s on 4 vCPUs (AMD EPYC).", "r²SCAN+U single point, 40 runs (spin-polarised): from 64 s (120 atoms, 6 k-points) to 4.5 min (200 atoms, 2×2×2 k-mesh) on 16 vCPUs, summing to 75 min.", "PBEsol+U single point (40 atoms, 16 k-points, spin-polarised): 33 s on 4 vCPUs (AMD EPYC).", "PBEsol+U single point (40 atoms, 80 k-points, spin-polarised): 25 s on 16 vCPUs (AMD EPYC).", "PBEsol+U relaxation (40 atoms, 16 k-points, spin-polarised, 7 steps): 24 s on 16 vCPUs (AMD EPYC).", "PBEsol+U single point with band energies, 2 runs (40 atoms, 80 k-points, spin-polarised): 21 s (bands at 10 k-points) and 57 s (bands at 72 k-points) on 16 vCPUs (AMD EPYC).", "PBEsol+U DFPT permittivity and Born charges with their ground state (40 atoms, 32 k-points, further k-points of its own for the field's response, spin-polarised): 89 s on 16 vCPUs (AMD EPYC).", "phono3py and FourPhonon, phonon Boltzmann transport with three-phonon scattering and randomly sampled four-phonon processes, after a fit of force constants to given forces (20 atoms, 441 three-phonon q-points): 6.5 min on 16 vCPUs (Intel Xeon).", "Together these used 23 vCPU-hours."]}}